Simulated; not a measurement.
{"formula": "Ba3Ir2O9", "space_group": "R-3c", "property": "dielectric response", "method": {"name": "r²SCAN finite displacements for the vibrations and the Born charges, by forces and Berry phases, and HSE06 perturbation theory for the electronic permittivity, at 0 K, in its magnetic order", "program": "dft", "known_error": "In our tests of this method on magnetic insulators in which HSE06 gave a value, most of them with a U, the electronic permittivity was typically 5% from the measured one (12 crystals, whose mean errors reached 10%), and the static one typically 7% (15, many measured at room temperature, whose mean errors reached 21%), but no tested crystal had a moment on a 4d or 5d metal."}, "notes": ["Perturbation theory here doesn't take r²SCAN with spin, so the electronic permittivity is HSE06's, on the same structure.", "The indices and the reflectance, at normal incidence, hold well below the gap and above the vibrations, and the polarisability is by Clausius and Mossotti's relation. A single permittivity is a mean over directions, and the single index and the reflectance follow from the mean electronic permittivity. The principal indices are listed lowest first, and the birefringence is their spread.", "Tensors have x along a and y in the plane of a and b, and a Born tensor is that of the atom at its site's listed position, with a row for each direction of the field. An element's sites are numbered in the structure's order.", "The listed frequencies are harmonic, at Γ and transverse, with each degenerate set given once. Stability away from Γ wasn't calculated.", "The values leave out spin–orbit coupling.", "The remaining notes are on the crystal's structure and ground state.", "With spin–orbit coupling a gap in r²SCAN is usually too narrow, so it needn't be nearer the real one than the gap without.", "The magnetic orders were compared without spin–orbit coupling, which is strong on Ir, and can change which is lowest.", "r²SCAN can choose the wrong magnetic order, or give one to a crystal that really has none."], "caution": "Some of these results are doubtful; see the notes after them.", "structure": {"cell": {"a": 10.042, "c": 14.025}, "sites": [["Ba", "18e", 0.3361, 0, 0.25], ["Ir", "12c", 0, 0, 0.1498], ["O", "18e", 0.852, 0, 0.25], ["O", "36f", 0.0013, 0.1635, 0.4127]], "relaxed_in": "r²SCAN", "starting_structure": "a calculated one from the Alexandria database"}, "values": {"static_permittivity": 16.8, "electronic_permittivity": 4.9, "ionic_permittivity": 11.9, "refractive_index": 2.21, "principal_refractive_indices": [2.162, 2.162, 2.315], "birefringence": 0.154, "reflectance_below_the_gap": 0.143, "electronic_polarisability_Å3_per_formula_unit": 27.6, "static_permittivity_tensor": [[15.4, 0, 0], [0, 15.4, 0], [0, 0, 19.5]], "electronic_permittivity_tensor": [[4.67, 0, 0], [0, 4.67, 0], [0, 0, 5.36]], "born_charges_e": [{"site": "Ba", "mean": 3.05, "tensor": [[3.19, 0, 0], [0, 3.3, 0.11], [0, -0.34, 2.64]]}, {"site": "Ir", "mean": 3.99, "tensor": [[3.54, 0.07, 0], [-0.07, 3.54, 0], [0, 0, 4.89]]}, {"site": "O1", "mean": -2.08, "tensor": [[-2.35, 0, 0], [0, -1.12, 0.02], [0, 0.04, -2.77]]}, {"site": "O2", "mean": -1.81, "tensor": [[-1.57, 0.7, 0.29], [0.63, -2.3, -0.45], [0.48, -0.81, -1.57]]}], "infrared_active_frequencies_cm-1": [64, 74, 92, 94, 114, 122, 175, 228, 249, 279, 300, 318, 319, 401, 459, 488, 497, 688, 689, 711], "permittivity_that_each_adds": [2.59, 0.3, 0.13, 1.01, 5.3, 0.03, 0.0, 0.28, 0.0, 0.0, 0.0, 0.11, 0.42, 0.24, 0.0, 0.63, 0.31, 0.41, 0.08, 0.04], "other_optical_frequencies_cm-1": [60, 64, 82, 89, 90, 105, 112, 115, 116, 122, 132, 183, 195, 223, 228, 250, 257, 293, 297, 307, 322, 327, 336, 404, 461, 502, 506, 534, 549, 678, 708, 708, 729, 754], "highest_polar_longitudinal_frequency_cm-1": 749}, "ground_state": {"method": "r²SCAN", "program": "dft", "energy_above_hull_meV_per_atom": 0, "magnetic_order": "antiferromagnetic"}, "notes_on_the_results": {"notes": ["Of the 11.9 that the ions add to the mean permittivity, 5.30 comes from the vibration at 114 cm⁻¹ (kinetic energy 56% Ba, 31% Ir and 13% O), 2.59 from that at 64 cm⁻¹ (65% Ba and 28% Ir) and 1.01 from that at 94 cm⁻¹ (90% Ba). The polar vibrations' mean frequency, weighted by what each adds and taken over inverse squares, is 98 cm⁻¹.", "The lowest optical vibration's kinetic energy is 97% Ba, and the highest one's 97% O.", "Where the gap without exact exchange is narrow or closed, as it is here, HSE06's electronic permittivity can be far off.", "The structure's symmetry forbids piezoelectricity.", "For comparison, the crystal was relaxed again and calculated wholly in PBEsol, with a U of 2.5 eV on Ir. Its volume there is 3.2% smaller. That gives a mean electronic permittivity of 8.23 and a static one of 21.5, with the lowest vibration at 60 cm⁻¹. That relaxation, and any run in PBEsol with phonons or Berry phases, count in this record's times, but not in its values.", "The remaining notes are on the crystal's structure and ground state.", "Without a U, the gap in r²SCAN of a compound with moments on an open d shell can be several times too narrow."]}, "run_times": {"this_property": ["r²SCAN finite-difference Γ-point phonons with their ground state (28 atoms, 54 k-points, spin-polarised): 28 min on 16 vCPUs (AMD EPYC).", "r²SCAN single point with Berry-phase polarisation, 15 runs (28 atoms, 5×5×5 k-mesh, spin-polarised): 1.9 to 5.2 min each on 16 vCPUs (AMD EPYC), summing to 67 min.", "HSE06 single point (28 atoms, 3×3×3 k-mesh, spin-polarised): 1.7 min on 16 vCPUs (AMD EPYC).", "HSE06 DFPT permittivity and Born charges with their ground state (28 atoms, 3×3×3 k-mesh, spin-polarised): 26 min on 32 vCPUs (AMD EPYC).", "PBEsol+U single point (28 atoms, 3×3×3 k-mesh, spin-polarised): 32 s on 4 vCPUs (AMD EPYC).", "PBEsol+U single point, 2 runs (28 atoms, spin-polarised): 17 s (108 k-points) and 24 s (128 k-points) on 16 vCPUs (AMD EPYC).", "PBEsol+U relaxation (28 atoms, 50 k-points, spin-polarised, 7 steps): 22 s on 16 vCPUs (AMD EPYC).", "PBEsol+U single point with band energies, 2 runs (28 atoms, 108 k-points, spin-polarised): 24 s (bands at 6 k-points) and 39 s (bands at 50 k-points) on 16 vCPUs (AMD EPYC).", "PBEsol+U DFPT Γ-point phonons, permittivity and Born charges with their ground state (28 atoms, 80 k-points, 96-point k-mesh for the field's response in a reduced basis, spin-polarised): 41 min on 32 vCPUs (AMD EPYC).", "Together these used 62 vCPU-hours."]}}